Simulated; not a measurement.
{"formula": "Al2GeO5", "space_group": "Cmcm", "property": "relaxed structure and formation energy", "method": {"name": "r²SCAN", "program": "dft", "known_error": "On oxides and halides in our tests, it missed measured formation enthalpies by 0.07 eV per atom and volumes by 1% on average. Its competing phases and elements may have used any of our builds. Put on one zero, their energies agreed within 0.13 meV per atom in nine of ten, but about one magnetic run in fifty ended in another state."}, "notes": ["A learned potential took the relaxation's first steps, and DFT finished it. No distortion of lower symmetry was looked for, except any that an order of spins or orbitals brings, so the crystal may be unstable against one.", "The hull is built from a list of measured and predicted phases of these elements, in the same method. Most of those were relaxed by a learned potential and then loosely by DFT, which in a few left the potential's cell as it was.", "A label such as O1 counts that element's sites, in the structure's order.", "The formation energy is relative to fcc Al, diamond Ge and O₂ molecules.", "The gap in r²SCAN is typically 20 to 30% too narrow, by our tests."], "values": {"formation_energy_eV_per_atom": -2.704, "energy_above_hull_meV_per_atom": 58, "cohesive_energy_eV_per_atom": 5.86, "band_gap_eV": 4.88, "gap_is_direct": true, "least_direct_gap_eV": 4.88, "density_g_per_cm3": 4.35, "volume_Å3_per_atom": 9.85, "magnetic_order": "none", "dimensions_of_bonding": 3, "is_polar": false, "nearest_neighbours_Å": {"Ge–O": 1.79, "Al–O": 1.81}, "neighbours": {"Al": "6 O at 1.81 to 2.10 Å", "Ge": "6 O (2 at 1.79, 2 at 1.91 and 2 at 2.02 Å)", "O1": "2 Ge at 1.91 Å and 2 Al at 2.05 Å", "O2": "1 Ge at 1.79 Å and 2 Al at 1.81 and 1.85 Å", "O3": "3 Al (2 at 1.86 and 1 at 2.10 Å) and 1 Ge at 2.02 Å"}, "shortest_distances_of_other_pairs_Å": {"Al–Al": 2.81, "Al–Ge": 2.97, "Ge–Ge": 3.58}, "lowest_mixture_of_other_formulas": [{"formula": "Al2O3", "space_group": "R-3c", "share_of_atoms": 0.625, "formation_energy_eV_per_atom": -3.308, "structure_is_from": "the Materials Project"}, {"formula": "GeO2", "space_group": "P4_2/mnm", "share_of_atoms": 0.375, "formation_energy_eV_per_atom": -1.818, "structure_is_from": "the Materials Project"}], "energy_above_that_mixture_meV_per_atom": 46}, "structure": {"cell": {"a": 3.58, "b": 9.339, "c": 9.429}, "sites": [["Al", "8f", 0, 0.1371, 0.0617], ["Ge", "4c", 0, 0.8165, 0.25], ["O", "4c", 0, 0.2464, 0.25], ["O", "8f", 0, 0.0497, 0.6145], ["O", "8f", 0, 0.3121, 0.5782]], "relaxed_in": "r²SCAN", "before_relaxation": {"source": "a calculated one from the Alexandria database", "space_group": "Cmcm", "cell": {"a": 3.619, "b": 9.453, "c": 9.545}, "sites": [["Al", "8f", 0, 0.1373, 0.0616], ["Ge", "4c", 0, 0.818, 0.25], ["O", "4c", 0, 0.2447, 0.25], ["O", "8f", 0, 0.0493, 0.6139], ["O", "8f", 0, 0.3116, 0.5774]]}}, "notes_on_the_results": {"notes": ["Through its 6 O, Al shares edges with 3 Al and 3 Ge, and corners with 3 Al (Al–O–Al 120 to 149°) and 1 Ge. Through its 6 O, Ge shares edges with 6 Al, and corners with 2 Al and 2 Ge (Ge–O–Ge 140°).", "The crystal lies 58 meV per atom above another structure of this formula, one built by analogy with a form of Al₂SiO₅, in space group P-1. That structure has a formation energy of −2.762 eV per atom and 9.7 Å³ per atom, and is listed with 32 atoms in its primitive cell. On its own mesh of k-points, that structure's gap is 4.9 eV in r²SCAN.", "No moments survive from a start with parallel spins.", "The band gap is direct, at Γ."]}, "run_times": {"relaxation_and_ground_state": ["r²SCAN single point, 2 runs (16 atoms): 10 s (80 k-points, spin-polarised) and 11 s (288 k-points) on 4 vCPUs (AMD EPYC).", "r²SCAN relaxation (16 atoms, 80 k-points, 6 steps): 15 s on 4 vCPUs (AMD EPYC).", "r²SCAN single point with band energies (16 atoms, 80 k-points, bands at 78 k-points): 7 s on 16 vCPUs (AMD EPYC).", "r²SCAN single point with band energies (16 atoms, 80 k-points, bands at 10 k-points): 9 s on 4 vCPUs (AMD EPYC).", "Together these used 4.9 vCPU-minutes."]}}